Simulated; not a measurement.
{"formula": "Rb2NbI4Br2", "space_group": "C2/m", "property": "effective masses", "method": {"name": "r²SCAN+rVV10 without spin–orbit coupling or phonons, as the bare bands' conductivity masses, averaged over each edge's carriers at 300 K", "program": "The DFT code and BoltzTraP2 26.3.1", "known_error": "We have no test on magnets or on bands as narrow as its holes', whose masses depend strongly on the functional, and whose real carriers often hop as small polarons."}, "notes": ["A carrier's mass is the harmonic mean over directions.", "The distance to the next band is the least at one k-point, among the states within 0.1 eV of the edge.", "Spin–orbit coupling on its heavy atoms can change the masses markedly.", "The moments are held in their order, which a real crystal may have lost at 300 K. Another order, even of nearly the same energy, can halve or double a heavy mass.", "Values are capped at 50 mₑ. A heavier mass is only rough, and the interpolation's noise can make it far too light.", "The remaining notes are on the crystal's structure and ground state.", "Without a U, the gap in r²SCAN+rVV10 of a compound with moments on an open d shell can be several times too narrow.", "r²SCAN+rVV10 can choose the wrong magnetic order, or give one to a crystal that really has none."], "caution": "Some of these results are doubtful; see the notes after them.", "values": {"electron_mass_mₑ": 1.8, "electron_masses_by_direction_mₑ": {"along b": 0.98, "along a": 1.4, "normal to the ab plane": "over 50"}, "electron_density_of_states_mass_mₑ": 2.5, "effective_density_of_conduction_states_at_300_K_per_cm3": 9.9e+19, "distance_to_the_next_conduction_band_of_its_spin_eV": 0.07, "hole_mass_mₑ": 9.9, "hole_masses_by_direction_mₑ": {"along b": 6.5, "normal to the ab plane": 7.0, "along a": "over 50"}, "hole_density_of_states_mass_mₑ": 11, "effective_density_of_valence_states_at_300_K_per_cm3": 8.7e+20, "distance_to_the_next_valence_band_of_its_spin_eV": 0.69}, "structure": {"cell": {"a": 9.968, "b": 11.762, "c": 7.651, "beta": 130.98}, "sites": [["Rb", "4g", 0, 0.2246, 0], ["Nb", "2c", 0, 0, 0.5], ["I", "4h", 0, 0.2417, 0.5], ["I", "4i", 0.2842, 0, 0.9851], ["Br", "4i", 0.2196, 0, 0.4377]], "relaxed_in": "r²SCAN+rVV10", "starting_structure": "a calculated one, made by putting other elements into a structure from the Materials Project or the Crystallography Open Database and relaxing it with the learned potential PET-OMat"}, "ground_state": {"method": "r²SCAN+rVV10", "program": "dft", "energy_above_hull_meV_per_atom": 0, "magnetic_order": "antiferromagnetic"}, "notes_on_the_results": {"notes": ["Electrons: 0.98 mₑ along b, 1.45 along a and over 160 normal to the ab plane, with a harmonic mean of 1.75. Their density-of-states mass, with all bands and valleys, is 2.49 mₑ. At the edge's own wavevector, the next band of its spin lies 0.16 eV higher. Among the states within 0.1 eV of the edge, that vertical distance falls to about 0.07 eV.", "Holes: 6.45 mₑ along b, 7.02 normal to the ab plane and 150 along a, with a harmonic mean of 9.87. Their density-of-states mass, with all bands and valleys, is 10.6 mₑ. At the edge's own wavevector, the next band of its spin lies 1.09 eV lower. Among the states within 0.1 eV of the edge, that vertical distance falls to about 0.69 eV.", "The gap of these bands, 0.54 eV, is well under HSE06's, 1.51, so their edges may be other states than the real ones, or have other shapes.", "The magnetic cell is twice as large as the crystal's primitive cell. That folds the bands, so the next band can be the same one, brought from another wavevector."]}, "run_times": {"this_property": ["r²SCAN+rVV10 single point with band energies, 6 runs (18 atoms, 64 k-points, spin-polarised): from 24 s (bands at 2 k-points) to 2.7 min (bands at 320 k-points) on 16 vCPUs (Intel Xeon), summing to 11 min.", "BoltzTraP2, band interpolation and Boltzmann transport (18 atoms, 8 bands, 339 irreducible k-points): 3 s on 4 vCPUs (AMD EPYC).", "Together these used 2.8 vCPU-hours."]}}